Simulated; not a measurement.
{"property": "binding energies and charge levels of a defect pair", "host": "zinc-blende GaP", "formula": "GaP", "space_group": "F-43m", "defect": "N on a site of P next to N on a site of P", "symbol": "N_P–N_P", "method": "The defects' values and the gaps are calculated by DFT, and not measured. The main ones are the hybrid HSE06's, with r²SCAN's beside them where those were obtained. The program is the DFT code, a plane-wave PAW code, at 420 eV, with one mean-value k-point in each supercell. In every functional the cell is held at r²SCAN's lattice, and the host's sites and the distances between them are r²SCAN's. At each charge r²SCAN relaxed many starts in the small cell (sites, bonds made or broken, spins and random moves), and the best of those in the main cell. HSE06 then relaxed the best few at the charges that might be stable, with further starts where a carrier might settle on one atom. In the main cell the lowest states' energies add r²SCAN's change from that k-point to a 2×2×2 mesh. Charged cells have Kumagai and Oba's correction (Phys. Rev. B 89, 195205), by our own code, with the static permittivity. Band edges are the perfect crystal's in the same functional, a hybrid's from a coarse mesh plus r²SCAN's change to a fine one, and they aren't shifted to the measured gap. As a check of the size, r²SCAN's lowest structures were relaxed again in the large cell. There is no spin–orbit coupling, dispersion term or vibrational energy. Each run's spin is collinear and fixed. Open shells with no net spin were tried only on dangling bonds in a covalent crystal, or where some moments had turned over by themselves. Holes on separate anions were mostly tried only with parallel spins, so their net spin is undecided.", "known_error": "Against 60 measured levels of pairs, most of them in Si and none a deep one in an oxide, this method's HSE06 missed by 0.09 eV on average and by at most 0.42, so close levels or spins may be in the wrong order, and 14 of the 60 came out metastable or at or beyond a band's edge. Against 18 measured binding energies HSE06 missed by 0.21 eV on average and by at most 0.74, nearly always binding too strongly. Other functionals' values weren't checked against measurements. Levels in wide-gap oxides and nitrides are probably less sure, since they move with the share of exact exchange. The large cell moved about 95% of r²SCAN's levels and bindings by 0.09 eV or less, though it tends to move a layered host's further. Searching 61 defects again, with three times the random moves, found a lower state in HSE06 for 5 of them, by 0.2 to 0.5 eV, and at 7 of 183 stable charges.", "definitions": "The two parts are nearest neighbours of their kinds of site, and an interstitial lies beside its partner or on an atom beside it. A binding energy is the separate parts' energy less the pair's, so it's positive where they attract. At a fixed charge the parts share it in the cheapest way that their counted states allow, which may leave a hole (h⁺) or an electron (e⁻) to the crystal. At a given Fermi level each has its own stable charge, and electrons come and go at that level. A neutral defect is the lowest of its neutral state and its charged ones with their carriers given to the crystal, at the band's edge or self-trapped. Each charge has the lowest sites, shape and spin that were found for it, so a level may join states on unlike sites. Levels are thermodynamic. Stable charges, structures and unlabelled values are HSE06's. A level at or just beyond an edge is of a localised state, and may lie inside the real gap, above all where HSE06's is too narrow. Another functional's values are for the same charges, from its own valence band, and may lie outside its own gap. They're left out where no such state was obtained in it, or its lowest isn't counted. A state isn't counted if a carrier has over 30% of its weight spread on the far half of the atoms, so shallow, hydrogen-like levels are missing, and such a donor or acceptor shows as charged across the gap. Nor is one in which the host breaks down at an extreme charge, by joining its anions with more holes than the parts bring or by further atoms leaving their sites, though most that have a milder charge's shape do count, as do most pairs with v_O at +2. Such states weren't searched in full. A state's energy is its cell's less the perfect cell's, with its electrons exchanged at the valence band's top and no reservoir for its atoms. Its nearest atoms are in Å from its middle. An atom's moment is the spin in its share of the cell, which can be a neighbour's dangling bond's. A small v is a vacancy.", "notes_with_values_in_HSE06_unless_they_name_another_method": [], "band_gap_eV": {"HSE06": 2.24, "r2SCAN": 1.84}, "binding_energies": {"at_fixed_charge": [{"reaction": "N_P(0) + N_P(0) → N_P–N_P(0)", "binding_eV": {"HSE06": -0.17, "r2SCAN": -0.16, "r2SCAN_in_the_large_cell": -0.14}}, {"reaction": "N_P(0) + N_P(0) + e⁻ → N_P–N_P(-1)", "binding_eV": {"HSE06": -0.05}}], "by_fermi_level_in_HSE06": [{"fermi_level": "the valence band's top", "reaction": "N_P(0) + N_P(0) → N_P–N_P(0)", "binding_eV": {"HSE06": -0.17}}, {"fermi_level": "mid-gap", "reaction": "N_P(0) + N_P(0) → N_P–N_P(0)", "binding_eV": {"HSE06": -0.17}}, {"fermi_level": "the conduction band's bottom", "reaction": "N_P(0) + N_P(0) + e⁻ → N_P–N_P(-1)", "binding_eV": {"HSE06": -0.05}}], "between_neutral_defects_in_HSE06": {"binding_eV": {"HSE06": -0.17}, "with_their_carriers_in_the_crystal": []}, "further_apart_in_r2SCAN": {"charge": 0, "about": "Some pairings beyond nearest neighbours, on the nearest pair's kinds of site, each relaxed once at its spin, with no search. A negative energy means that it's bound more strongly.", "pairings": [{"sites_apart_Å": 5.45, "energy_above_the_nearest_pair_eV": {"r2SCAN": -0.15}}]}}, "stable_charges_in_HSE06": [0, -1], "charge_transition_levels": [{"transition": "(0/-1)", "above_valence_band_eV": {"HSE06": 2.12, "r2SCAN": 1.74, "r2SCAN_in_the_large_cell": 1.74}, "below_conduction_band_in_HSE06_eV": 0.12}], "levels_at_or_just_beyond_an_edge_in_HSE06": [{"transition": "(-1/-2)", "above_valence_band_eV": {"HSE06": 2.23, "r2SCAN": 1.96, "r2SCAN_in_the_large_cell": 1.96}, "below_conduction_band_in_HSE06_eV": 0.01}], "parts_alone": {"N_P": {"stable_charges_in_HSE06": [0], "charge_transition_levels": [], "levels_at_or_just_beyond_an_edge_in_HSE06": [{"transition": "(0/-1)", "above_valence_band_eV": {"HSE06": 2.28, "r2SCAN": 1.89, "r2SCAN_in_the_large_cell": 1.89}, "below_conduction_band_in_HSE06_eV": -0.05}]}}, "states": [{"method": "HSE06, with r²SCAN's change to the finer mesh in its energy", "charge": 0, "stable_for_fermi_levels_eV": [0.0, 2.12], "net_spin_μB": 0, "structure": "One N lies on a 4-fold site of P, with 4 Ga at 2.04 to 2.11 Å. One N lies on a 4-fold site of P, with 4 Ga at 2.04 to 2.11 Å. Those two atoms are 3.65 Å apart.", "energy_eV": {"HSE06": 747.135}, "of_which_Kumagai_Oba_correction_eV": 0, "nearest_atoms": ["N -1.29 0.00 -1.29", "N 1.29 0.00 1.29", "Ga 0.17 1.17 2.53", "Ga -0.17 1.17 -2.53", "Ga 2.53 1.17 0.17", "Ga -2.53 1.17 -0.17", "Ga -2.49 -1.19 -2.49", "Ga 2.49 -1.19 2.49", "Ga 0.00 -1.07 0.00"]}, {"method": "HSE06, with r²SCAN's change to the finer mesh in its energy", "charge": -1, "stable_for_fermi_levels_eV": [2.12, 2.23], "net_spin_μB": 1, "structure": "One N lies on a 4-fold site of P, with 4 Ga at 2.02 to 2.17 Å. One N lies on a 4-fold site of P, with 4 Ga at 2.02 to 2.17 Å. Those two atoms are 3.85 Å apart. Its largest moments, in μB, are 0.17 on Ga.", "energy_eV": {"HSE06": 749.255}, "of_which_Kumagai_Oba_correction_eV": 0.149, "nearest_atoms": ["N 0.00 -1.36 -1.36", "N 0.00 1.36 1.36", "Ga 1.14 -2.53 -0.19", "Ga 1.14 0.19 2.53", "Ga 1.15 -0.19 -2.53", "Ga 1.15 2.54 0.19", "Ga -1.18 -2.53 -2.53", "Ga -1.18 2.53 2.53", "Ga -1.00 -0.01 0.01"], "next_state_found": {"method": "HSE06", "higher_by_eV": {"HSE06": 0.52}, "net_spin_μB": 1, "structure": "One N lies on a 4-fold site of P, with 4 Ga at 2.00 to 2.10 Å. One N lies on a 4-fold site of P, with 3 Ga at 1.92 Å. Those two atoms are 4.17 Å apart. Of the host's other atoms, these have drawn together: Ga–Ga from 3.85 to 2.81 Å. Its largest moments, in μB, are 0.25 on Ga."}}, {"method": "HSE06, with r²SCAN's change to the finer mesh in its energy", "charge": -2, "stable_for_fermi_levels_eV": null, "net_spin_μB": 0, "structure": "One N lies 0.40 Å from a 4-fold site of P, with 4 Ga at 1.92 to 2.46 Å. One N lies 0.40 Å from a 4-fold site of P, with 4 Ga at 1.92 to 2.47 Å. Those two atoms are 4.59 Å apart.", "energy_eV": {"HSE06": 751.485}, "of_which_Kumagai_Oba_correction_eV": 0.518}], "search": {"charges_tried": [-4, -3, -2, -1, 0, 1, 2], "r2SCAN_relaxations_in_the_small_cell": 350, "r2SCAN_relaxations_in_the_main_cell": 35, "HSE06_relaxations": 10}, "host_crystal": {"lattice": "relaxed in r²SCAN", "primitive_cell_Å": ["2.7255 -2.7255 0.0000", "-2.7255 0.0000 -2.7255", "2.7255 2.7255 0.0000"], "atoms_Å": ["Ga 0.0000 0.0000 0.0000", "P 1.3628 -1.3628 -1.3627"], "static_permittivity_in_r2SCAN_xx_yy_zz": [11.4, 11.4, 11.4], "supercells": {"small": {"atoms": 64, "nearest_image_Å": 10.9}, "main": {"atoms": 216, "nearest_image_Å": 16.4, "matrix": [[-3, -6, -3], [-3, 0, 3], [-3, 0, -3]], "k_point": [0.23, -0.23, -0.25]}, "large": {"atoms": 512, "nearest_image_Å": 21.8}}}, "run_times": ["search of many r²SCAN relaxations, four at a time, in the small cell, 8 runs (64 atoms): 741 to 1,410 s each on 16 vCPUs (AMD EPYC).", "r²SCAN relaxation, in the main cell, 37 runs: 4 to 16 s each on one H100.", "HSE06 band edges, in the primitive cell (2 atoms): 6 s on 32 vCPUs (AMD EPYC).", "r²SCAN band edges, in the primitive cell, 2 runs (2 atoms): 5 to 24 s each on 32 vCPUs (AMD EPYC).", "HSE06 relaxation, in the main cell, 11 runs: 10 to 35 s each on one H100.", "r²SCAN single point, in the main cell on 2×2×2 k-points, 14 runs: 7 to 13 s each on one H100.", "r²SCAN single point, in the main cell, 4 runs: 4 to 6 s each on one H100.", "r²SCAN relaxation, in the large cell, 4 runs: 11 to 25 s each on one H100."]}